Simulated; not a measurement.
{"formula": "Sm(IO3)3", "space_group": "P2_1/c", "property": "point defect", "of": {"defect": "S on O's site", "site": ["O", "4e", 0.3627, 0.6641, 0.0466]}, "method": {"name": "DD-RSH-CAM supercell at one k-point, with the atoms held where r²SCAN left them after a search in PBEsol, and corrected for its size", "program": "VASP 6.6.1, with our DFT code for the band gap and the permittivities, and pydefect 0.10.1 for the correction"}, "notes": ["No charge more positive than +4 was calculated, though it may reach one, so a level may be missing. An electron that might trap itself beside it wasn't sought. Only the nearest neighbours are listed, so longer bonds may be left out.", "The remaining notes are on the crystal's structure and ground state.", "Sm is calculated as trivalent, with its 4f electrons held in the core, so their moment and levels are left out. Its PAW file is pslibrary's, regenerated with an added f projector that was set by agreement with VASP.", "Sm's empty 4f level may really lie below the conduction band, and narrow the gap.", "The gap in r²SCAN is usually too narrow, unless a real 4f level lies inside it.", "The ground state's values with spin–orbit coupling are our DFT code's without it, plus the changes that VASP finds in r²SCAN, since our DFT code can't add it with our PAW files that hold 4f electrons in the core."], "caution": "Some of these results are doubtful; see the notes after them.", "values": {"host_band_gap_eV": 6.46, "stable_charges": null, "transition_levels": [{"charges": "+4/+3", "above_valence_band_eV": 1.74, "below_conduction_band_eV": 4.72}, {"charges": "+3/+2", "above_valence_band_eV": 2.4, "below_conduction_band_eV": 4.06}, {"charges": "+2/+1", "above_valence_band_eV": 2.57, "below_conduction_band_eV": 3.89}, {"charges": "+1/0", "above_valence_band_eV": 3.15, "below_conduction_band_eV": 3.31}, {"charges": "0/-1", "above_valence_band_eV": null, "below_conduction_band_eV": null}, {"charges": "-1/-2", "above_valence_band_eV": null, "below_conduction_band_eV": null}]}, "structure": {"cell": {"a": 7.205, "b": 8.596, "c": 13.499, "beta": 99.6}, "sites": [["Sm", "4e", 0.1736, 0.2433, 0.1444], ["I", "4e", 0.1692, 0.7061, 0.112], ["I", "4e", 0.2681, 0.0223, 0.8904], ["I", "4e", 0.3282, 0.544, 0.8578], ["O", "4e", 0.0224, 0.5232, 0.3873], ["O", "4e", 0.0283, 0.1691, 0.4864], ["O", "4e", 0.1478, 0.6919, 0.825], ["O", "4e", 0.1586, 0.5274, 0.1824], ["O", "4e", 0.233, 0.2086, 0.8256], ["O", "4e", 0.3207, 0.0792, 0.0205], ["O", "4e", 0.338, 0.0285, 0.2327], ["O", "4e", 0.3627, 0.6641, 0.0466], ["O", "4e", 0.4745, 0.1727, 0.6354]], "relaxed_in": "r²SCAN", "starting_structure": "a calculated one from the Materials Project"}, "ground_state": {"method": "r²SCAN", "program": "our DFT code", "energy_above_hull_meV_per_atom": 6, "magnetic_order_without_4f_moments": "none"}, "notes_on_the_results": {"notes": ["Charges from +4 to −2 were calculated, in a supercell of 104 atoms whose images lie 11.2 Å apart. There, at one mean-value k-point, away from Γ, VASP relaxed 27 defect structures with PBEsol, and then, with r²SCAN, the best at each charge that the defect held. A relaxation stops, often at its first step in the second functional, once it is predicted to gain under 4 meV more in the first or 8 meV in the second, and that gain is counted. One that runs out of steps may have up to 50 meV left. The size correction (after Kumagai and Oba) uses a static permittivity of 7.9 to 9.7 by axis. Of three sites it is on the one that is lowest at a charge of 0, by 0.52 and 0.93 eV in PBEsol. Its other charges were started only there, and on another site its levels may differ. Of the nine sites that O has, only three were calculated.", "VASP then ran DD-RSH-CAM on seven of the defect's structures and on the perfect cell, with the atoms held. Those are the states that were stable in r²SCAN or might become so, and the hybrid hasn't tested any other charge. The valence-band top is the perfect cell's highest level, moved by r²SCAN's step from its k-point to the true top, and the gap of 6.5 eV is DD-RSH-CAM's by our DFT code. These values leave out spin–orbit coupling, which narrows the ground state's gap by 0.04 eV. The 4f electrons of Sm are held in the core, so any band edge, level or trapping that they would bring is left out. DD-RSH-CAM's share of exact exchange falls from 100% at short range to 28% at long range, which is the inverse of the crystal's electronic permittivity, and is half way between at 0.4 Å.", "The study in r²SCAN has these doubts. At a charge of −1, but for the move of the conduction-band bottom to HSE06's, electrons are bound hardly more deeply than in the perfect crystal, if at all, and may lie on the host. So that charge isn't counted. Whether a charge more negative than 0 is stable isn't known, since that turns on an energy that this method can't give. The hybrid ran only on its structures, so a level beside a charge of −1 isn't settled here either.", "As the Fermi level rises through the gap, the defect's charge seems to go from +4 to +3, then +2, then +1, then 0, then −1, then −2. (+4/+3) lies 1.74 eV above the valence-band top and 4.72 eV below the conduction-band bottom. (+3/+2) lies 2.40 eV above the valence-band top and 4.06 eV below the conduction-band bottom. (+2/+1) lies 2.57 eV above the valence-band top and 3.89 eV below the conduction-band bottom. (+1/0) lies 3.15 eV above the valence-band top and 3.31 eV below the conduction-band bottom. (0/−1) isn't settled, and came out 4.56 eV above the valence-band top and 1.90 eV below the conduction-band bottom. (−1/−2) isn't settled, and came out 6.26 eV above the valence-band top and 0.20 eV below the conduction-band bottom.", "Counting from the valence-band top, the study from r²SCAN's energies, in HSE06's gap of 5.0 eV, has (+4/+3) at 0.88 eV; (+3/+2) at 1.52 eV; (+2/+1) at 1.78 eV; (+1/0) at 2.31 eV; (0/−1) at 3.32 eV; (−1/−2) at 4.39 eV. That puts (+4/+3) 4.11 eV, (+3/+2) 3.47 eV, (+2/+1) 3.21 eV, (+1/0) 2.68 eV, (0/−1) 1.67 eV and (−1/−2) 0.60 eV below HSE06's conduction-band bottom. Not all of that study's levels are settled.", "At a charge of 0, it has 3 O at 1.48 to 1.62 Å, where O had 1 I at 1.81 Å (of which 1 I is now 3.89 Å away), and lies 1.8 Å off the site, and one O atom has moved 2.5 Å towards the defect's site. At a charge of −1, with one unpaired electron and 66% of the atoms' spin on one I and one O, it has 3 O at 1.49 to 1.55 Å, where O had 1 I at 1.81 Å (of which 1 I is now 4.01 Å away), and lies 1.9 Å off the site, and one O atom has moved 2.5 Å towards the defect's site. At a charge of +1, with one unpaired electron and 50% of the atoms' spin on one I, it has 3 O at 1.48 to 1.59 Å, where O had 1 I at 1.81 Å (of which 1 I is now 3.90 Å away), and lies 1.8 Å off the site, and one O atom has moved 2.5 Å towards the defect's site. At a charge of −2, it has 4 I at 2.74 to 3.22 Å and 4 O at 3.05 to 3.27 Å, where O had 3 I at 1.81 to 2.98 Å and 2 O at 2.79 to 2.89 Å, and lies 0.7 Å off the site, and one I atom has moved 1.0 Å away from the defect's site. At a charge of +2, it has 3 O at 1.46 to 1.72 Å, where O had 1 I at 1.81 Å (of which 1 I is now 3.90 Å away), and lies 1.8 Å off the site, and one O atom has moved 2.7 Å towards the defect's site.", "At a charge of +3, DD-RSH-CAM leaves a force of 2.5 eV/Å, net of any in the perfect cell, on an atom, so that state might gain up to some tenths of an eV by relaxing.", "That near the conduction-band bottom, and at so high a charge, (−1/−2) may not lie in the gap at all, given the error of the correction for the cell's size.", "The charge +2 is stable by only 0.08 eV, which is within this method's error, so it may not be stable at all. In the study in r²SCAN, the last hole at a charge of +4 is bound hardly more deeply, if at all, than one that traps itself in the perfect crystal, which gains 0.79 eV with its self-interaction avoided. So it may belong or pass to the host, and that charge may not be stable. In our tests on nine oxides of Zn, Cd or main-group metals, DD-RSH-CAM's gap was always wider than the measured one, by 0.7 eV on average. So this gap may be too wide, and levels may lie nearer one edge or both than is given.", "The remaining notes are on the crystal's structure and ground state.", "The crystal lies 6 meV per atom above another structure of this formula, one built by analogy with a form of PrI₃O₉, in space group P2_1/c too but with its atoms arranged differently."], "on_the_method": {"known_error": "This sort of defect wasn't checked systematically, but donors' levels deeper than 0.1 eV were 0.4 eV from measured ones on average, and anion vacancies' 0.2 eV."}}, "run_times": {"this_property": ["Our DFT code, r²SCAN DFPT permittivity and Born charges with their ground state (52 atoms, 18 k-points): 23 min on 16 vCPUs (Intel Xeon).", "Our DFT code, RPA@r²SCAN dielectric matrix at one q-point with its ground state (52 atoms, 2 k-points, 3,439 empty bands, 100 eV screening cutoff): 10 min on 16 vCPUs (Intel Xeon).", "Our DFT code, DD-RSH-CAM single point (52 atoms, 8 k-points): 7.2 min on 32 vCPUs (Intel Xeon).", "Our DFT code, DD-RSH-CAM's screened stand-in single point with band energies (52 atoms, 8 k-points, bands at 1 k-point): 5.8 min on 32 vCPUs (Intel Xeon).", "Our DFT code, r²SCAN single point (52 atoms, 18 k-points): 10 s on 16 vCPUs (AMD EPYC).", "Our DFT code, HSE06 single point with band energies (52 atoms, 8 k-points, bands at 1 k-point): 6.9 min on 32 vCPUs (Intel Xeon).", "Our DFT code, r²SCAN single point with band energies (52 atoms, 24 k-points, bands at 4 k-points): 12 s on 16 vCPUs (AMD EPYC).", "Our DFT code, r²SCAN DFPT Γ-point phonons, permittivity and Born charges with their ground state (52 atoms, 18 k-points): 83 min on 16 vCPUs (AMD EPYC).", "pydefect, finite-size charge corrections, 33 runs: 1 to 3 s each on 4 vCPUs, summing to 74 s.", "Its runs, timed or not, include those on the perfect crystal, and the semilocal search for the defect's structures."]}}